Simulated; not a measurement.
{"material": "amorphous SiO₂/largely crystalline HfO₂ with an oxide layer of 75% Na and 25% Sn", "family": "dipole layers between amorphous silica and largely crystalline hafnia", "design": {"dopant": "Sn", "codopant": "Na", "share": 75}, "added_cations_1e14_per_cm2": {"Na": 5.44, "Sn": 1.81}, "method": "Learned potentials made this structure. NEP89 quenched the two films, and PET-MAD relaxed them, and then, with every mass set to 25 u, melted the middle of the stack at 5000 K, held it at 3200 K for 4.5 ps, cooled it to 1400 K in 9 ps and then to 100 K, and relaxed it. r²SCAN at 500 eV (PAW, Γ point, dipole correction) then relaxed it for up to 12 steps, towards 0.12 eV/Å. Atoms tagged 0 stayed where the potentials put them, and those tagged 2 moved as one body. The undoped stacks' and crystalline oxides' values were calculated beforehand in the DFT code, with the same PAW files. A threshold shift is the vacuum step of a blank, which is the same stack with a layer of HfO₂, less this stack's.", "check_against_measurements": "This method missed its check: for six elements, differences between mean shifts were 0.32 V off, where 0.25 was allowed and predicting no change gives 0.44. That supports a large change's direction, and not its size. The other quantities are unchecked. No measured shift was compared for Na. No measured shift was compared for Sn.", "limits": "There is no silicon channel, gate metal or fixed charge, and the layer was put at the interface by hand. The potentials have no explicit long-range electrostatics. PET-MAD's energies favour large dipoles more than r²SCAN's do, so it probably exaggerates differences between layers. The slab's free faces can set its gap. The melt's height is fixed by an assumed volume for each oxide, which the added thickness mostly repeats.", "note": "This is one small glass. Its step scatters from glass to glass by 0.6 to 1.2 V, depending on the layer, so only the mean of many is a prediction. A state's shares are as the DFT code divides it among the atoms, and another division would give other shares.", "zero_of_the_shifts": "The blank only adds HfO₂ to HfO₂, which should shift nothing, yet its vacuum step lies 0.26 ± 0.05 V from that of the stack with no layer, for an unknown cause. So the zero of these shifts is unsure by about that much, and those from the blank were mostly more negative than the measured ones.", "threshold_shift_of_all_cells_V": {"mean": -1.238, "standard_error": 0.077, "cells": 121, "mean_from_the_stack_with_no_layer": -0.966}, "r2SCAN": {"vacuum_step_hafnia_less_silica_eV": 0.511, "slab_gap_eV": 3.042, "highest_filled_state_shares": {"Si": 0.0, "O": 0.96, "Hf": 0.04, "Sn": 0.0, "Na": 0.0}, "lowest_empty_state_shares": {"Si": 0.02, "O": 0.58, "Hf": 0.09, "Sn": 0.28, "Na": 0.04}, "threshold_shift_V": -1.883, "largest_force_left_eV_per_angstrom": 0.127, "dopants": {"Na": {"effective_coordination_number": 4.36, "oxygen_bond_angstrom": 2.362, "share_of_its_oxygens_on_Si": 0.44, "share_of_its_oxygens_on_Hf": 0.7}, "Sn": {"effective_coordination_number": 4.45, "oxygen_bond_angstrom": 1.987, "share_of_its_oxygens_on_Si": 0.25, "share_of_its_oxygens_on_Hf": 0.88}}, "Si_O_Si_bridges": 43, "oxygens_on_one_Si": 10, "O_O_bonds": 0}, "structure_from_the_learned_potentials": {"cell_angstrom": [10.5, 10.5, 28.0], "elements": "Si Si Si O Si O Si O O O O Si Si Si Si O O Si O Si Si O O Si O Si O O Si O O Si O Si O Si Si O Si Si Si O O O O O O O O Si O O O O Si O O O O O O O O O O O O O O O O O O Hf Hf O O O O O O O O O Hf O O O O O O O O Hf O O O Hf O Hf O O Hf O Hf Hf Hf O O O Hf O O Hf Hf O O Hf O O Hf Hf O O O Hf Hf O O Hf Hf O Hf O O O O Hf Hf O O Hf O O Sn Na O Na Na O Sn O O O O Na Na O Na", "tags": "101111000111011101011101101001101000010001110000010101001001000001010111211112112111222122212111221211221122222222112222112121111211212112121221111111111111111", "positions_angstrom": [[4.381, 5.065, 12.201], [4.583, 10.281, 5.999], [4.423, 7.365, 10.288], [8.96, 2.195, 11.724], [0.778, 9.207, 11.558], [8.395, 3.994, 9.973], [7.96, 3.932, 8.385], [3.571, 0.845, 5.241], [2.392, 4.998, 7.503], [1.848, 2.481, 12.811], [5.805, 7.044, 9.476], [7.86, 10.066, 13.856], [2.43, 1.911, 5.758], [2.341, 2.765, 14.383], [4.374, 2.637, 10.44], [2.85, 0.444, 9.486], [4.439, 0.126, 7.602], [1.886, 3.51, 11.595], [9.932, 1.533, 7.257], [9.282, 3.716, 11.334], [8.965, 0.667, 11.302], [4.625, 6.596, 11.677], [4.771, 2.489, 8.78], [3.528, 10.312, 10.797], [5.046, 3.891, 11.196], [3.667, 1.329, 8.404], [3.153, 6.678, 9.571], [2.744, 3.464, 5.33], [8.448, 7.494, 6.556], [1.548, 4.076, 14.871], [4.492, 1.13, 11.216], [3.612, 7.319, 6.286], [2.73, 4.852, 12.088], [7.721, 10.218, 5.817], [0.664, 5.128, 5.637], [2.115, 6.365, 8.335], [6.062, 6.389, 8.025], [8.998, 4.58, 12.654], [2.249, 4.91, 5.878], [8.604, 1.15, 8.111], [9.87, 1.815, 5.654], [2.772, 2.954, 10.359], [0.554, 8.592, 10.048], [8.871, 7.149, 10.346], [9.361, 3.34, 5.316], [0.924, 1.578, 5.189], [7.606, 2.42, 7.926], [9.434, 7.773, 7.834], [8.337, 8.736, 5.515], [10.043, 7.454, 9.342], [4.711, 6.505, 7.164], [3.953, 2.863, 14.418], [7.852, 10.403, 7.43], [10.418, 0.071, 11.615], [9.651, 4.77, 6.06], [9.295, 4.494, 7.632], [0.664, 6.278, 9.036], [6.132, 10.405, 5.472], [3.072, 6.178, 5.23], [5.119, 0.861, 16.443], [4.128, 8.732, 5.7], [7.008, 7.414, 7.25], [8.808, 6.131, 5.725], [6.715, 4.896, 8.014], [2.352, 7.602, 7.296], [2.351, 9.741, 11.755], [8.712, 0.802, 5.074], [4.45, 8.989, 10.477], [2.51, 1.845, 7.385], [8.705, 0.615, 9.663], [7.849, 10.365, 12.188], [0.413, 3.922, 11.041], [8.626, 1.732, 22.853], [5.137, 6.979, 18.095], [4.893, 10.322, 18.077], [9.648, 5.2, 19.237], [9.655, 8.906, 19.219], [8.596, 3.483, 20.898], [7.226, 0.701, 14.774], [8.384, 2.565, 17.815], [0.942, 8.718, 22.926], [3.538, 4.381, 16.628], [1.206, 6.736, 15.281], [10.1, 4.492, 16.581], [4.751, 5.22, 21.382], [8.63, 8.724, 22.862], [8.594, 10.472, 20.906], [9.745, 2.301, 14.729], [5.871, 3.474, 21.086], [3.381, 1.725, 22.864], [8.599, 6.982, 20.897], [10.276, 1.654, 19.34], [0.626, 6.977, 21.097], [3.865, 3.511, 18.47], [4.361, 1.635, 19.114], [1.7, 3.717, 18.191], [3.382, 8.716, 22.853], [7.34, 6.974, 22.479], [4.922, 8.587, 19.248], [10.006, 5.228, 21.384], [8.759, 6.292, 14.649], [5.789, 6.044, 16.1], [7.335, 3.478, 22.479], [3.347, 6.954, 20.904], [9.244, 7.1, 18.486], [8.9, 0.27, 18.712], [10.006, 8.723, 21.395], [3.341, 10.477, 20.908], [3.342, 3.465, 20.899], [3.38, 5.211, 22.859], [10.007, 1.726, 21.391], [0.94, 1.726, 22.921], [0.937, 5.226, 22.916], [7.338, 10.476, 22.487], [10.18, 7.815, 14.713], [9.459, 9.867, 14.236], [0.619, 3.476, 21.1], [2.091, 10.472, 22.496], [6.191, 8.721, 22.91], [0.62, 10.473, 21.113], [9.066, 4.138, 14.778], [7.157, 7.51, 15.913], [6.185, 5.225, 22.908], [1.026, 9.255, 15.555], [8.627, 5.232, 22.849], [1.664, 5.213, 16.565], [6.914, 1.773, 16.535], [5.65, 3.254, 17.29], [2.916, 9.851, 17.729], [2.09, 6.968, 22.489], [5.205, 4.24, 15.436], [9.862, 0.345, 17.051], [4.75, 1.725, 21.388], [7.288, 6.733, 18.057], [6.188, 1.731, 22.912], [0.718, 6.899, 17.844], [9.04, 7.996, 16.555], [4.758, 8.72, 21.386], [10.11, 3.482, 18.379], [5.866, 10.475, 21.102], [7.247, 8.579, 14.126], [2.09, 3.472, 22.487], [5.872, 6.97, 21.088], [4.797, 5.159, 19.159], [0.152, 0.633, 15.314], [0.766, 6.163, 11.72], [0.392, 8.127, 12.703], [7.822, 6.61, 12.388], [7.387, 8.865, 9.446], [1.984, 1.36, 15.136], [1.929, 8.3, 17.063], [5.134, 5.077, 13.577], [7.001, 0.327, 18.124], [7.209, 3.552, 15.235], [5.731, 8.589, 16.817], [7.085, 4.205, 19.03], [4.212, 0.54, 14.549], [3.272, 6.853, 17.218], [1.918, 0.659, 19.246]]}, "structure_after_r2SCAN": {"cell_angstrom": [10.5, 10.5, 28.0], "elements": "Si Si Si O Si O Si O O O O Si Si Si Si O O Si O Si Si O O Si O Si O O Si O O Si O Si O Si Si O Si Si Si O O O O O O O O Si O O O O Si O O O O O O O O O O O O O O O O O O Hf Hf O O O O O O O O O Hf O O O O O O O O Hf O O O Hf O Hf O O Hf O Hf Hf Hf O O O Hf O O Hf Hf O O Hf O O Hf Hf O O O Hf Hf O O Hf Hf O Hf O O O O Hf Hf O O Hf O O Sn Na O Na Na O Sn O O O O Na Na O Na", "tags": "101111000111011101011101101001101000010001110000010101001001000001010111211112112111222122212111221211221122222222112222112121111211212112121221111111111111111", "positions_angstrom": [[4.47, 5.105, 12.138], [4.583, 10.281, 5.999], [4.415, 7.402, 10.26], [9.129, 2.31, 11.652], [0.747, 9.225, 11.508], [8.384, 4.051, 9.956], [7.96, 3.932, 8.385], [3.571, 0.845, 5.241], [2.392, 4.998, 7.503], [1.762, 2.632, 12.76], [5.8, 7.076, 9.455], [7.734, 10.324, 13.706], [2.43, 1.911, 5.758], [2.189, 3.026, 14.328], [4.355, 2.667, 10.426], [2.83, 0.462, 9.477], [4.439, 0.126, 7.602], [1.878, 3.645, 11.524], [9.932, 1.533, 7.257], [9.323, 3.861, 11.296], [9.014, 0.786, 11.252], [4.642, 6.659, 11.652], [4.771, 2.489, 8.78], [3.498, 10.333, 10.794], [5.081, 3.92, 11.123], [3.667, 1.329, 8.404], [3.168, 6.682, 9.548], [2.744, 3.464, 5.33], [8.448, 7.494, 6.556], [1.452, 4.426, 14.68], [4.437, 1.17, 11.226], [3.612, 7.319, 6.286], [2.824, 4.904, 12.05], [7.721, 10.218, 5.817], [0.664, 5.128, 5.637], [2.115, 6.365, 8.335], [6.062, 6.389, 8.025], [8.933, 4.726, 12.583], [2.249, 4.91, 5.878], [8.604, 1.15, 8.111], [9.87, 1.815, 5.654], [2.761, 3.018, 10.319], [0.556, 8.61, 10.003], [8.821, 7.214, 10.294], [9.361, 3.34, 5.316], [0.924, 1.578, 5.189], [7.606, 2.42, 7.926], [9.434, 7.773, 7.834], [8.337, 8.736, 5.515], [10.055, 7.447, 9.35], [4.711, 6.505, 7.164], [3.797, 3.123, 14.38], [7.852, 10.403, 7.43], [10.433, 0.116, 11.539], [9.651, 4.77, 6.06], [9.295, 4.494, 7.632], [0.652, 6.282, 8.977], [6.132, 10.405, 5.472], [3.072, 6.178, 5.23], [5.072, 1.138, 16.278], [4.128, 8.732, 5.7], [7.008, 7.414, 7.25], [8.808, 6.131, 5.725], [6.715, 4.896, 8.014], [2.352, 7.602, 7.296], [2.328, 9.743, 11.741], [8.712, 0.802, 5.074], [4.429, 9.025, 10.442], [2.51, 1.845, 7.385], [8.736, 0.657, 9.635], [7.79, 10.566, 12.043], [0.432, 4.144, 11.006], [8.476, 2.11, 22.668], [4.972, 7.323, 17.964], [4.754, 10.703, 17.952], [9.491, 5.576, 19.072], [9.54, 9.29, 19.003], [8.446, 3.861, 20.714], [7.085, 1.006, 14.54], [8.211, 2.987, 17.734], [0.791, 9.096, 22.741], [3.389, 4.742, 16.499], [1.025, 7.016, 15.096], [9.989, 4.794, 16.438], [4.6, 5.598, 21.198], [8.479, 9.103, 22.677], [8.443, 10.85, 20.722], [9.629, 2.611, 14.547], [5.72, 3.852, 20.901], [3.23, 2.103, 22.68], [8.449, 7.36, 20.712], [10.155, 1.956, 19.105], [0.476, 7.355, 20.912], [3.705, 3.866, 18.333], [4.168, 1.989, 18.952], [1.55, 4.073, 18.058], [3.231, 9.094, 22.668], [7.19, 7.352, 22.294], [4.758, 8.953, 19.072], [9.856, 5.607, 21.199], [8.596, 6.558, 14.529], [5.595, 6.33, 15.982], [7.184, 3.856, 22.294], [3.197, 7.332, 20.72], [9.045, 7.447, 18.366], [8.704, 0.619, 18.592], [9.856, 9.102, 21.211], [3.19, 10.855, 20.723], [3.191, 3.843, 20.714], [3.229, 5.59, 22.674], [9.856, 2.104, 21.206], [0.789, 2.104, 22.736], [0.786, 5.604, 22.732], [7.187, 10.854, 22.302], [9.972, 8.108, 14.653], [9.342, 10.131, 14.066], [0.468, 3.854, 20.915], [1.941, 10.85, 22.311], [6.04, 9.1, 22.726], [0.469, 10.851, 20.928], [8.913, 4.418, 14.672], [6.959, 7.789, 15.778], [6.035, 5.603, 22.723], [0.752, 9.576, 15.608], [8.476, 5.611, 22.665], [1.522, 5.559, 16.452], [6.893, 2.007, 16.392], [5.503, 3.511, 17.177], [2.73, 10.253, 17.632], [1.939, 7.346, 22.305], [5.096, 4.476, 15.394], [9.122, 0.754, 16.671], [4.599, 2.104, 21.204], [7.101, 7.048, 17.926], [6.037, 2.109, 22.727], [0.54, 7.226, 17.698], [8.832, 8.28, 16.437], [4.607, 9.098, 21.201], [9.943, 3.84, 18.251], [5.715, 10.853, 20.917], [7.118, 8.85, 13.993], [1.94, 3.85, 22.303], [5.722, 7.348, 20.903], [4.646, 5.52, 19.0], [-0.08, 0.938, 15.213], [1.214, 6.126, 13.02], [0.305, 8.216, 12.678], [7.806, 6.728, 12.272], [7.44, 8.875, 9.42], [1.764, 1.692, 15.179], [1.762, 8.677, 17.076], [5.298, 5.134, 13.464], [6.786, 0.728, 18.141], [7.108, 3.792, 15.181], [5.582, 8.912, 16.657], [6.908, 4.535, 18.851], [4.141, 0.845, 14.391], [3.094, 7.226, 17.065], [1.814, 1.131, 19.115]]}, "run_times": ["melt and quench of 2 cells with the learned potential PET-MAD, 64 runs (159 atoms): 3,221 to 5,228 s each on 4 vCPUs (AMD EPYC, Intel Xeon).", "r²SCAN relaxation, 124 runs (159 atoms): 97 to 925 s each on 16 vCPUs (AMD EPYC, Intel Xeon).", "HSE06 single point, 4 runs (159 atoms): 355 to 766 s each on 16 vCPUs (AMD EPYC, Intel Xeon)."]}